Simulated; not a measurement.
{"formula": "Ba3CrN3", "space_group": "P6_3/m", "property": "vacancy", "of": {"defect": "Cr vacancy", "charge": 0}, "method": {"name": "r²SCAN supercell, relaxed in a fixed cell", "program": "dft", "known_error": "In 25 pure metals the vacancy's energy was 0.3 eV from the measured one on average and up to 1.1 eV off; no alloy or metallic compound was checked, and of magnetic compounds only two oxides, whose O vacancies were 0.3 and 0.9 eV too high."}, "notes": ["It is in a supercell of 56 atoms that repeats every 10.0 Å.", "In the compound the chemical potential of Cr is at most its element's, and wherever it is lower, the vacancy costs less by as much."], "caution": "The crystal's structure or ground state is in some doubt; see the notes after the results.", "structure": {"cell": {"a": 8.345, "c": 5.44}, "sites": [["Ba", "6h", 0.3616, 0.0794, 0.25], ["Cr", "2c", "1/3", "2/3", 0.25], ["N", "6h", 0.1354, 0.6801, 0.25]], "relaxed_in": "r²SCAN", "starting_structure": "a calculated one from the Materials Project"}, "values": {"formation_energy_with_its_atom_put_in_its_element_eV": 4.55, "the_same_with_no_atom_moved_eV": 8.38, "element_as": "antiferromagnetic bcc Cr (space group Im-3m)", "change_of_net_moment_muB": null}, "ground_state": {"method": "r²SCAN", "program": "dft", "energy_above_hull_meV_per_atom": 0, "magnetic_order": "none"}, "notes_on_the_results": {"notes": ["Relaxing moves the nearest atoms: 3 N by 0.69 Å outwards on average. The distances that shorten by 0.4 Å or more, to under 3.6 Å, are 3 Ba–N from 3.32 to 2.66 Å. One further Ba atom moves by 0.6 Å.", "It has a moment of 1.99 μB. A state with spin is lowest for the perfect supercell too, so its moment is unsure.", "Its cell has spin, and the perfect supercell too gains 0.35 eV by a weak, widely spread spin density, so it is set against that state. That gain is on the relaxation's coarser k-points, and either cell may have a lower pattern of spins, so it is rough. It doesn't show that the real crystal is magnetic. With that spin the perfect supercell has a gap of 0.5 eV on those k-points, though everything here treats the crystal as a metal. A learned potential (PET-OMat) gave DFT its first guess. It also pushed the atoms around this vacancy to look for other minima, and the lowest that it reached in that way led DFT to a higher form. From the undistorted crystal, DFT reached the same energy. Also relaxed: the same site from a pushed guess, 0.25 eV higher (its largest move is N's 1.22 Å and its shortest new contact is N–N at 1.35 Å). That comparison is only on the relaxation's coarser k-points.", "The remaining notes are on the crystal's structure and ground state.", "The ground state's bands, in r²SCAN, touch or overlap only slightly, and that functional can close a real gap."]}, "run_times": {"this_property": ["The learned potential PET-OMat, relaxations of a supercell with a vacancy (55 atoms, 1 defect position): 53 s on 16 vCPUs (AMD EPYC).", "r²SCAN relaxation in a fixed cell, 7 runs (18 k-points): from 57 s (55 atoms, 6 steps) to 2.5 min (55 atoms, spin-polarised, 5 steps) on 16 vCPUs (AMD EPYC), summing to 12 min.", "r²SCAN single point, 13 runs: from 48 s (14 atoms, 480 k-points) to 8.0 min (55 atoms, 120 k-points, spin-polarised) on 16 vCPUs (AMD EPYC), summing to 31 min.", "r²SCAN single point (14 atoms, 72 k-points): 22 s on 4 vCPUs (AMD EPYC).", "r²SCAN single point, 2 runs (56 atoms, 18 k-points): 70 s and 9.2 min (spin-polarised) on 4 vCPUs (Intel Xeon).", "Together these used 12 vCPU-hours.", "Its runs, timed or not, include those on the perfect crystal, but not any shared ones behind its element's energy."]}}